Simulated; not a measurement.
{"material": "amorphous Si₇₄Mg₁₈B₈ oxynitride with 15% N", "nominal_atomic_percent": {"B": 3.01, "Mg": 6.78, "N": 9.35, "O": 52.99, "Si": 27.86}, "how_its_cells_were_made": "The learned potential PET-MAD-S 1.6 cooled 6 melts of about 97 atoms (starting temperature 4000 to 4500 K) at 110 to 120 K/ps, with its pressure corrected to DFT's, to 45% of their starting temperature, and then to 300 K in a few ps. VASP, in r²SCAN+rVV10 without spin, then relaxed each glass's atoms and volume at 0 K. Springs kept the hot anions from pairing. So fast a quench leaves more disorder than a real glass has, and the composition may really crystallise or unmix.", "cell": "Number 6 of 6. One cell's values scatter about the glass's.", "atoms_in_the_cell": {"B": 3, "Mg": 7, "N": 9, "O": 52, "Si": 27}, "structure": {"method": "A learned potential's quench, last relaxed in r²SCAN+rVV10 by our DFT code.", "cubic_cell_side_angstrom": 11.241, "positions_angstrom": {"B": [[5.79, 8.99, 7.57], [7.65, 4.28, 5.38], [3.81, 8.25, 0.95]], "Mg": [[6.13, 1.78, 2.53], [1.44, 10.8, 5.03], [6.04, 6.38, 10.96], [2.62, 6.42, 3.15], [10.08, 8.82, 4.22], [4.32, 1.02, 0.36], [8.88, 7.09, 0.3]], "N": [[5.39, 9.16, 8.95], [7.05, 8.19, 7.57], [9.43, 8.9, 1.12], [8.19, 8.03, 4.87], [2.79, 7.94, 1.87], [8.26, 0.23, 0.84], [7.18, 1.15, 4.15], [5.69, 9.63, 6.27], [3.69, 0.21, 9.91]], "O": [[0.81, 3.0, 1.14], [11.13, 7.3, 0.3], [7.87, 9.98, 9.66], [7.08, 3.26, 6.1], [3.69, 9.08, 11.12], [3.46, 10.89, 7.29], [4.7, 9.49, 3.17], [9.15, 10.59, 3.31], [5.18, 7.81, 1.19], [7.87, 1.29, 9.96], [1.23, 5.47, 1.91], [7.86, 6.06, 2.84], [0.96, 3.68, 3.94], [1.06, 3.53, 6.78], [1.3, 11.02, 8.76], [3.09, 3.0, 5.15], [10.98, 9.94, 5.63], [7.81, 5.47, 0.37], [5.79, 10.78, 11.08], [10.15, 11.1, 7.95], [3.52, 4.08, 11.18], [0.59, 8.32, 3.41], [5.4, 3.0, 4.17], [8.4, 10.19, 6.35], [10.52, 0.56, 10.43], [9.58, 1.92, 3.13], [3.72, 11.14, 4.86], [2.63, 1.99, 8.16], [4.66, 5.98, 9.77], [5.42, 2.53, 0.85], [7.06, 5.5, 5.28], [2.21, 10.36, 3.12], [2.54, 4.56, 8.75], [0.62, 2.93, 9.52], [5.6, 5.04, 1.5], [5.9, 7.35, 3.69], [7.67, 3.52, 2.32], [9.71, 2.78, 0.0], [3.77, 5.4, 4.25], [10.89, 9.33, 9.95], [0.84, 9.71, 1.06], [10.2, 4.35, 2.45], [11.12, 4.94, 10.95], [9.58, 0.93, 5.5], [3.58, 3.57, 2.48], [5.46, 1.19, 6.3], [7.08, 9.36, 2.18], [1.05, 1.34, 5.25], [7.43, 7.55, 10.31], [2.19, 6.25, 10.72], [4.35, 0.67, 2.3], [8.81, 4.01, 4.67]], "Si": [[11.22, 3.32, 10.97], [5.79, 8.5, 2.57], [0.88, 6.04, 0.35], [7.43, 8.94, 6.08], [3.8, 10.79, 3.28], [6.32, 2.09, 5.26], [2.77, 0.44, 8.56], [1.57, 9.01, 2.34], [11.04, 10.8, 9.25], [9.17, 1.29, 10.98], [0.55, 4.01, 2.42], [4.55, 10.05, 10.12], [8.81, 0.82, 4.08], [3.95, 3.84, 4.09], [9.86, 10.85, 6.4], [7.32, 6.75, 4.25], [1.67, 3.28, 8.28], [7.24, 5.0, 1.77], [8.52, 10.08, 1.84], [1.48, 2.84, 5.32], [7.32, 11.14, 10.64], [3.3, 5.24, 10.02], [4.52, 3.81, 1.17], [9.09, 3.45, 3.19], [7.07, 8.63, 9.2], [10.88, 8.95, 0.3], [4.67, 11.01, 6.2]]}}, "density": {"method": "The volume that VASP's r²SCAN+rVV10 gave after the learned potential's quench.", "known_error": "It was 4% from the measured density (root mean square) in 45 oxide glasses and dense films.", "caution": "Some of these results are doubtful; see the notes after them.", "g_per_cm3": 2.24, "notes_on_the_results": {"caution": ["In this cell, 9.1% of the volume lies over 2.2 Å from any atom, where another cell of this glass has 1%. Such holes can put the density, the conductivity and the dielectric constants far under a dense film's."]}}, "thermal_conductivity": {"method": "Calculated by the harmonic theory of Allen and Feldman, in r²SCAN+rVV10 without spin, by our plane-wave PAW DFT code. That relaxed the cell's atoms again at its volume, to 0.003 eV/Å, and found its force constants by perturbation theory, at 500 eV and Γ. They were interpolated to 4×4×4 wavevectors, with the long-ranged forces of the Born charges. A mode's diffusivity sums its couplings to the others by the heat flux, and we gave that sum's delta function a Gaussian's standard deviation of 1.6 meV, which is four spacings of the lower half of the modes. The modes have Bose–Einstein statistics, and the structure is frozen at every temperature. Anharmonicity, the long free paths of sound waves, any electrons' heat and a film's interfaces are left out.", "known_error": "It usually reads low, and it failed its check on films. For about 55 bulk oxide glasses at room temperature, it gave a median 0.8 of the measured value, and 0.65 to 1.1 for eight in ten. About a quarter of those were measured as diffusivities, which we multiplied by our own heat capacities. For 19 oxide and nitride films the median was 0.8 too, but that range was 0.5 to 1.6, and it predicted the changes between one laboratory's films no better than assuming none. In–Zn and In–Ga–Zn oxides read 0.45 to 0.75, and no oxide of Hf or Zr could be checked. Other temperatures are nearly unchecked, and the cold values can be much lower still, as Si₃N₄'s was at 100 K.", "at_300_k_w_per_m_k": 0.834, "along_x_y_and_z_at_300_k_w_per_m_k": [0.895, 0.755, 0.851], "by_temperature_w_per_m_k": {"100 K": 0.393, "150 K": 0.56, "200 K": 0.68, "250 K": 0.767, "300 K": 0.834, "400 K": 0.925, "500 K": 0.982, "600 K": 1.02}}, "dielectric_response": {"method": "Perturbation theory in r²SCAN+rVV10 by our DFT code, on a shifted 2×2×2 mesh, with the ions' part from the harmonic modes at Γ. One soft mode can dominate that part in a cell.", "known_error": "These weren't themselves checked against measurements. In 356 oxide cells both constants were a median 2% above those of a method in VASP, whose static constant erred by about 25% against measured oxides. That one was 1.6 to 1.8 times too high for five of nine films with much La or Zr, and only 0.4 to 0.6 of the four highest measured constants, those of Nb₂O₅, SrTa₂O₆, LaLuO₃ and a bismuth borate.", "electronic_dielectric_constant": 2.34, "static_dielectric_constant": 5.4, "mean_born_charges_e": {"B": 1.94, "Mg": 1.97, "N": -1.93, "O": -1.65, "Si": 3.09}}, "run_times": ["r²SCAN+rVV10 relaxation, perturbation theory with a field and Allen–Feldman sums in our DFT code (98 atoms): 334 s on 16 vCPUs (AMD EPYC)."]}